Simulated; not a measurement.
{"formula": "HfTiSnC", "space_group": "P-6m2", "property": "plasma frequency and Fermi velocity", "method": {"name": "r²SCAN", "program": "The DFT code and BoltzTraP2 26.3.1", "known_error": "In our tests on 28 metals, its plasma frequencies missed the measured ones by 13% in the median and were mostly too high, most of all in the magnets Fe and FeSn, at 1.7 and 2.6 times the measured."}, "notes": ["BoltzTraP2 interpolated the bands from 5740 irreducible k-points. The sums over the Fermi surface are at 300 K, without spin–orbit coupling. The plasma frequency is Drude's, unscreened. All electrons are taken to have one mean free path λ, which isn't calculated. Correlations that make electrons heavier are left out."], "structure": {"cell": {"a": 3.252, "c": 14.095}, "sites": [["Hf", "2g", 0, 0, 0.3284], ["Ti", "2h", "1/3", "2/3", 0.1627], ["Sn", "1a", 0, 0, 0], ["Sn", "1d", "1/3", "2/3", 0.5], ["C", "2i", "2/3", "1/3", 0.2397]], "relaxed_in": "r²SCAN", "starting_structure": "a calculated one from the Open Quantum Materials Database"}, "values": {"plasma_frequency_eV": 4.82, "rms_fermi_velocity_1e5_m_per_s": 6.12, "resistivity_times_mean_free_path_1e-16_ohm_m2": 13.8, "lowest_plasma_frequency_eV": 3.29, "highest_plasma_frequency_eV": 5.42, "resistivity_times_mean_free_path_along_best_axis_1e-16_ohm_m2": 11.1, "resistivity_times_mean_free_path_along_worst_axis_1e-16_ohm_m2": 27.2}, "ground_state": {"method": "r²SCAN", "program": "dft", "energy_above_hull_meV_per_atom": 21, "magnetic_order": "none"}, "notes_on_the_results": {"notes": ["The plasma frequency is 5.42 eV in the ab plane and 3.29 along c, with a root mean square of 4.82. On their own k-mesh, these sums have 0.38 states per eV and atom at the Fermi level.", "The resistivity times λ is 11.1 × 10⁻¹⁶ Ω m² in the ab plane and 27.2 along c, with a harmonic mean of 13.8."]}, "run_times": {"this_property": ["r²SCAN single point with band energies, 2 runs (8 atoms, 432 k-points): 24 s (bands at 72 k-points) and 32 s (bands at 132 k-points) on 4 vCPUs (Intel Xeon).", "r²SCAN single point with band energies, 11 runs (8 atoms, 432 k-points): from 8 s (bands at 320 k-points) to 70 s (bands at 2,030 k-points) on 16 vCPUs, summing to 5.0 min.", "BoltzTraP2, band interpolation and Boltzmann transport, 5 runs (8 atoms, 7 bands): from 9 s (72 irreducible k-points) to 50 s (2,030 irreducible k-points) on 4 vCPUs, summing to 94 s.", "BoltzTraP2, band interpolation and Boltzmann transport (8 atoms, 7 bands, 5,740 irreducible k-points): 5.0 min on 32 vCPUs (AMD EPYC).", "Together these used 4.2 vCPU-hours."]}}